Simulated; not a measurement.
{"material": "amorphous As₂₃Ge₅Se₇₂", "family": "selector and phase-change alloys", "design": {"base": "Se", "second": "As", "second_percent": 23, "third": "Ge", "third_percent": 5, "fourth": null, "fourth_percent": 0}, "nominal_atomic_percent": {"As": 23.0, "Ge": 5.0, "Se": 72.0}, "method": "One cell of this glass, which learned potentials quenched from the melt and DFT then relaxed. One cell's values scatter about the glass's. The melts were cooled under a load, which was chosen to bring six trial glasses near their measured densities. So fast a quench leaves more disorder than a real glass has, and the composition may really crystallise or unmix. VASP then calculated the cells in r²SCAN+rVV10 at one k-point, without spin. A cell counts as relaxed if no force is over 0.15 eV/Å. A learned potential proposes how the ions follow a strain or a field, and directions in which it slides are pinned. That can leave one cell's modulus a fifth too high. The moduli are Voigt's averages, an upper bound. Neighbours are counted within 0.4 Å of the sum of their covalent radii but not across four-membered rings, and their means are over the atoms. The mean bond length averages each kind of bond's median. The formation energy is from the elements' crystals and molecules, whose runs had their own cutoff and k-meshes, with no correction. The electrons' responses are plain r²SCAN's. The spectrum is of independent electrons on a finer mesh, with the empty bands raised by HSE06's shift. Tauc's line is fitted where α is 100,000 to 400,000 per cm. The index is at 1550 nm, from that spectrum alone. The index leaves out the defects' absorption, below the Tauc gap or under 0.25 eV in r²SCAN. A nearly gapless cell's index can be a fifth from the others'.", "check_against_measurements": {"summary": "Against measurements on chalcogenide films and glasses, this method's mean error, and its root-mean-square error in a change, were: density 3% low and 4% (32 cases, and 1 with no value); Young's modulus 14% low and 20% (32 cases); index 7% high and 11% (18 cases); dielectric constant κ 4% high and 24% (8 cases, and 2 with no value); Tauc gap 22% low and 29% (27 cases). Over amorphous materials of all sorts, they were 1% high and 2% for 50 bond lengths, and 1% high and 13% for 53 coordination numbers. Between like materials the Tauc gap did no better than predicting no change. There were too few cases to judge dielectric constant κ. No formation energy or thermal conductivity was compared.", "properties": {"density": {"bar": "met", "least_change_taken_as_resolved": "10%"}, "Young's modulus": {"bar": "missed, with an error in a change of 20%, against a bar of 13% and 44% for predicting no change", "least_change_taken_as_resolved": "22%"}, "refractive index": {"bar": "missed, with an error in a change of 11%, against a bar of 3.5% and 22% for predicting no change", "least_change_taken_as_resolved": "13%"}, "mean bond length": {"bar": "missed, with an error in a change of 2.7% among films, against a bar of 2% and 22% for predicting no change", "least_change_taken_as_resolved": "4%"}, "mean coordination number": {"bar": "missed, with an error in a change of 13% (15% among films), against a bar of 10% and 69% for predicting no change", "least_change_taken_as_resolved": "17%"}}, "failed": {"Tauc gap, between like materials": "an error in a change of 29%, against a bar of 9% and 24% for predicting no change"}}, "atoms_in_the_cell": {"As": 22, "Ge": 5, "Se": 70}, "density_g_per_cm3": 4.356, "youngs_modulus_gpa": 14.682, "mean_coordination": 2.33, "mean_bond_length_angstrom": 2.403, "formation_energy_ev_per_atom": -0.035, "static_dielectric_constant": 9.257, "refractive_index": 2.709, "tauc_gap_ev": 1.594, "bulk_modulus_gpa": 12.31, "shear_modulus_gpa": 5.641, "electronic_dielectric_constant": 7.18, "hse06_gap_between_levels_at_gamma_ev": 1.872, "failures": [], "structure_from_the_learned_potential": {"cubic_cell_side_angstrom": 14.189, "positions_angstrom": {"As": [[3.491, 12.236, 1.4], [0.609, 6.698, 13.258], [7.733, 1.463, 6.942], [1.87, 10.611, 7.389], [12.994, 9.19, 1.857], [7.389, 4.461, 13.648], [2.487, 1.437, 1.46], [0.307, 10.706, 4.332], [12.078, 1.247, 12.586], [13.581, 2.368, 2.353], [2.055, 3.814, 11.92], [7.577, 9.932, 10.534], [8.442, 9.537, 3.823], [5.618, 4.536, 6.329], [12.624, 13.683, 9.448], [9.27, 12.446, 11.668], [7.506, 11.109, 7.108], [12.419, 2.505, 7.789], [1.942, 9.751, 13.322], [10.635, 6.926, 10.197], [1.919, 2.853, 8.305], [3.397, 9.418, 10.325]], "Ge": [[4.434, 1.395, 11.222], [10.932, 4.688, 13.128], [11.001, 7.077, 3.063], [2.677, 5.061, 4.425], [8.097, 13.381, 4.503]], "Se": [[3.319, 11.837, 10.447], [3.971, 3.195, 5.129], [11.876, 13.066, 13.172], [13.794, 10.758, 6.647], [11.536, 5.738, 6.716], [11.48, 3.584, 5.845], [1.522, 5.254, 7.795], [0.654, 5.215, 5.649], [6.217, 0.096, 5.622], [3.932, 11.254, 3.596], [5.078, 8.937, 1.79], [3.62, 3.574, 1.212], [12.529, 10.197, 10.187], [1.417, 1.862, 3.607], [2.862, 0.462, 12.573], [9.471, 7.555, 4.793], [5.997, 6.182, 4.604], [0.488, 1.908, 0.243], [11.641, 0.288, 4.401], [12.313, 10.922, 3.394], [13.316, 7.421, 3.494], [8.82, 13.558, 13.895], [4.709, 0.474, 9.01], [7.739, 3.557, 5.738], [9.328, 10.131, 12.228], [1.682, 12.507, 8.876], [12.495, 0.233, 2.171], [2.246, 7.784, 0.511], [11.188, 0.532, 7.369], [7.163, 12.259, 2.606], [7.041, 12.261, 10.597], [9.752, 5.722, 8.303], [12.183, 5.302, 11.2], [13.93, 8.879, 12.69], [12.266, 8.195, 8.946], [9.426, 12.01, 5.94], [1.481, 8.898, 9.052], [10.741, 8.554, 1.216], [6.656, 9.572, 5.418], [2.924, 12.977, 4.883], [5.475, 5.94, 13.619], [0.767, 13.033, 3.926], [0.362, 1.664, 6.943], [9.152, 11.973, 1.387], [6.22, 7.592, 12.127], [11.045, 1.014, 10.464], [0.617, 2.695, 10.305], [5.044, 9.364, 8.533], [3.872, 7.082, 4.946], [10.771, 4.808, 2.39], [5.505, 1.17, 0.173], [1.855, 6.178, 11.276], [10.135, 2.45, 13.463], [1.292, 11.389, 0.782], [4.166, 3.742, 10.821], [13.699, 12.8, 11.726], [11.114, 11.799, 9.142], [5.166, 7.023, 8.532], [7.29, 8.294, 2.012], [2.015, 5.024, 2.108], [12.436, 5.098, 0.763], [8.801, 9.578, 8.447], [9.076, 6.155, 13.364], [6.596, 1.22, 12.227], [6.061, 2.324, 8.479], [7.156, 4.121, 1.837], [9.471, 1.087, 3.983], [4.961, 10.72, 0.207], [7.242, 1.778, 1.617], [6.851, 6.556, 10.111]]}}, "structure_relaxed_by_dft": {"cubic_cell_side_angstrom": 14.218, "positions_angstrom": {"As": [[3.375, 12.34, 1.316], [0.815, 6.687, 13.211], [7.695, 1.41, 7.04], [1.924, 10.594, 7.438], [12.864, 9.298, 2.032], [7.325, 4.448, 13.603], [1.844, 1.523, 1.198], [0.286, 10.879, 4.52], [12.273, 1.656, 12.067], [12.991, 2.363, 2.063], [2.119, 3.773, 11.914], [7.167, 10.565, 10.454], [8.366, 9.639, 3.933], [5.598, 4.438, 6.332], [12.171, 13.589, 9.238], [9.645, 12.333, 11.798], [7.363, 11.273, 7.103], [12.765, 2.426, 7.798], [1.943, 9.901, 13.244], [10.691, 6.967, 10.309], [2.198, 2.966, 8.109], [3.504, 9.101, 10.278]], "Ge": [[4.273, 0.956, 11.264], [10.994, 4.843, 13.309], [10.857, 7.259, 3.361], [2.851, 5.049, 4.275], [8.104, 13.471, 4.44]], "Se": [[4.253, 11.426, 9.766], [4.115, 3.128, 4.839], [13.027, 13.756, 13.059], [13.877, 11.057, 6.854], [11.613, 5.732, 6.885], [11.689, 3.603, 5.967], [1.352, 5.246, 7.661], [0.746, 5.098, 5.413], [6.198, 0.108, 5.599], [3.932, 11.732, 3.605], [4.946, 9.039, 2.107], [3.546, 3.264, 1.13], [12.21, 10.188, 10.338], [0.865, 2.121, 3.305], [2.654, 13.811, 12.449], [9.345, 7.711, 5.102], [6.138, 6.223, 4.811], [0.091, 2.777, 0.071], [11.682, 0.239, 4.093], [12.291, 11.031, 3.609], [13.204, 7.56, 3.708], [9.249, 13.696, 13.828], [4.607, 0.441, 8.925], [7.785, 3.538, 5.88], [8.522, 10.205, 12.383], [2.323, 12.471, 8.922], [12.356, 0.02, 1.846], [2.591, 7.865, 0.147], [11.474, 0.469, 7.23], [7.282, 12.335, 2.468], [7.797, 12.91, 10.273], [9.801, 5.72, 8.44], [12.274, 5.412, 11.376], [14.012, 8.8, 12.69], [12.377, 8.21, 9.098], [9.362, 12.069, 5.941], [1.361, 9.143, 9.275], [10.543, 8.746, 1.523], [6.452, 9.841, 5.39], [2.836, 13.557, 4.642], [5.463, 5.97, 13.872], [0.615, 13.179, 3.879], [0.64, 1.587, 6.915], [9.329, 12.089, 1.304], [6.152, 7.682, 12.403], [10.593, 0.706, 10.563], [1.04, 2.519, 10.187], [4.858, 8.446, 8.387], [3.949, 7.056, 4.974], [10.637, 5.032, 2.583], [5.248, 0.758, 0.512], [2.008, 6.058, 11.147], [10.515, 2.494, 13.526], [1.204, 11.228, 0.926], [4.44, 3.335, 11.429], [0.52, 13.306, 11.498], [10.844, 11.587, 8.933], [5.305, 6.258, 9.049], [7.137, 8.345, 2.198], [2.382, 5.139, 1.931], [12.336, 5.433, 0.994], [8.394, 9.605, 8.527], [9.049, 6.163, 13.516], [6.08, 0.055, 12.577], [6.137, 2.272, 8.681], [6.962, 3.957, 1.72], [9.496, 1.148, 3.973], [4.847, 10.7, 0.318], [7.178, 1.629, 1.573], [7.081, 6.586, 10.564]]}}, "run_times": ["melt and quench on a learned NEP in LAMMPS, and an anneal on PET-MAD-S 1.6, 6 runs (97 to 103 atoms): 1,225 to 1,525 s each on 4 vCPUs (AMD EPYC).", "r²SCAN+rVV10 relaxation in VASP, 6 runs (97 to 103 atoms): 519 to 1,767 s each on 16 vCPUs (AMD EPYC, Intel Xeon).", "r²SCAN response to a field in VASP, 4 runs (97 to 103 atoms): 1,014 to 1,969 s each on 16 vCPUs (AMD EPYC, Intel Xeon).", "r²SCAN+rVV10 force constants in VASP, 4 runs (97 to 103 atoms): 503 to 832 s each on 16 vCPUs (AMD EPYC, Intel Xeon).", "r²SCAN+rVV10 elastic constants in VASP, 6 runs (97 to 103 atoms): 791 to 1,409 s each on 16 vCPUs (AMD EPYC, Intel Xeon).", "HSE06 levels in VASP, 4 runs (97 to 103 atoms): 162 to 246 s each on 16 vCPUs (AMD EPYC, Intel Xeon).", "r²SCAN optical spectrum in VASP, 4 runs (97 to 103 atoms): 419 to 653 s each on 16 vCPUs (AMD EPYC, Intel Xeon)."]}